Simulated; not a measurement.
{"formula": "Cu4GaGe", "space_group": "Cmcm", "property": "electric field gradients and quadrupole couplings", "method": {"name": "r²SCAN", "program": "dft", "known_error": "In our tests on 74 crystals, 83 quadrupole couplings of various elements lay typically 10% from the measured ones, and within 25% four times in five, though small ones can be far off."}, "notes": ["The gradients are for atoms at rest. Vzz is the tensor's principal value of largest size. A coupling is the size of eQVzz/h, for the isotope's tabulated quadrupole moment Q (Stone, IAEA, INDC(NDS)-0833, 2021). A site's number counts its element's sites in the structure's order."], "caution": "Some of these results are doubtful; see the notes after them.", "structure": {"cell": {"a": 3.668, "b": 17.198, "c": 5.054}, "sites": [["Cu", "4a", 0, 0, 0], ["Cu", "4c", 0, 0.423, 0.25], ["Cu", "8f", 0, 0.1508, 0.5026], ["Ga", "4c", 0, 0.2727, 0.25], ["Ge", "4c", 0, 0.5791, 0.25]], "relaxed_in": "r²SCAN", "starting_structure": "a calculated one from the Alexandria database"}, "values": {"sites": {"Cu1": {"Vzz_1e21_V_per_m2": -3.02, "asymmetry": 0.18, "Vzz_axis": "at 41° to its shortest bond (to Cu)", "isotope": "63Cu", "quadrupole_coupling_size_MHz": 16.1, "highest_NQR_line_MHz": 8.09}, "Cu2": {"Vzz_1e21_V_per_m2": -2.89, "asymmetry": 0.24, "Vzz_axis": "along a", "isotope": "63Cu", "quadrupole_coupling_size_MHz": 15.4, "highest_NQR_line_MHz": 7.76}, "Cu3": {"Vzz_1e21_V_per_m2": -3.05, "asymmetry": 0.1, "Vzz_axis": "at 36° to its shortest bond (to Ga)", "isotope": "63Cu", "quadrupole_coupling_size_MHz": 16.2, "highest_NQR_line_MHz": 8.13}, "Ga": {"Vzz_1e21_V_per_m2": -7.45, "asymmetry": 0.26, "isotope": "69Ga", "quadrupole_coupling_size_MHz": 30.8, "highest_NQR_line_MHz": 15.6}, "Ge": {"Vzz_1e21_V_per_m2": 5.29, "asymmetry": 0.5, "isotope": "73Ge", "quadrupole_coupling_size_MHz": 25.1, "highest_NQR_line_MHz": 4.09}}}, "ground_state": {"method": "r²SCAN", "program": "dft", "energy_above_hull_meV_per_atom": 71, "magnetic_order": "none"}, "notes_on_the_results": {"notes": ["At Cu1, a coarser mesh of k-points changes the gradient by 6%.", "By Löwdin's projections, Cu1's d orbitals hold 9.75 electrons, and dxy + dx²−y² − (dxz + dyz)/2 − dz² is −0.04, with z along the axis of Vzz; Cu2's d orbitals hold 9.74 electrons, and dxy + dx²−y² − (dxz + dyz)/2 − dz² is −0.05, with z along the axis of Vzz; Cu3's d orbitals hold 9.72 electrons, and dxy + dx²−y² − (dxz + dyz)/2 − dz² is −0.02, with z along the axis of Vzz. These counts move charge from anions to cations, so they compare only between sites with like neighbours, and to about 0.03 electron. A positive imbalance makes Vzz more positive, but uneven p orbitals, which aren't counted, often outweigh it.", "At Ga and Ge, a coarser mesh of k-points may change the gradient by up to a quarter, or by 0.04 × 10²¹ V/m² where it is small."]}, "run_times": {"this_property": ["r²SCAN single point with electric field gradients (12 atoms, 1,260 k-points): 37 s on 16 vCPUs (Intel Xeon).", "r²SCAN single point with electric field gradients (12 atoms, 560 k-points): 67 s on 4 vCPUs (Intel Xeon).", "r²SCAN single point (12 atoms, 560 k-points): 93 s on 4 vCPUs (Intel Xeon).", "Together these used 21 vCPU-minutes."]}}